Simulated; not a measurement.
{"formula": "RbLi2(NH2)3", "space_group": "Cmcm", "property": "relaxed structure and formation energy", "method": {"name": "r²SCAN+rVV10", "program": "dft", "known_error": "On molecular and organic crystals with hydrogen in our tests, none with a Hubbard U, it put 14 formation energies 0.1 eV per atom below their measured enthalpies, and made volumes 5% too small, on average. Its competing phases and elements may have used any of our builds. Put on one zero, their energies agreed within 0.13 meV per atom in nine of ten, but about one magnetic run in fifty ended in another state."}, "notes": ["The hull is built from a list of measured and predicted phases of these elements, in the same method. Most of those were relaxed by a learned potential and then loosely by DFT, which in a few left the potential's cell as it was.", "The formation energy leaves out zero-point energy, which matters with so much hydrogen, and in our tests those of compounds rich in N–H bonds lay 0.06 to 0.19 eV per atom below their measured enthalpies.", "A label such as N1 counts that element's sites, in the structure's order.", "The formation energy is relative to bcc Rb, bcc Li, N₂ molecules and H₂ molecules.", "The gap in r²SCAN+rVV10 is typically 20 to 30% too narrow, by our tests."], "caution": "Some of these results are doubtful; see the notes after them.", "structure": {"cell": {"a": 8.504, "b": 10.826, "c": 5.21}, "sites": [["Rb", "4c", 0, 0.2159, 0.25], ["Li", "8e", 0.3544, 0, 0], ["N", "4c", 0, 0.599, 0.25], ["N", "8g", 0.2249, 0.8979, 0.25], ["H", "8g", 0.0927, 0.6589, 0.25], ["H", "8g", 0.1144, 0.9348, 0.25], ["H", "8g", 0.202, 0.8056, 0.25]], "relaxed_in": "r²SCAN+rVV10", "before_relaxation": {"source": "a calculated one from the Materials Project", "space_group": "Cmcm", "cell": {"a": 8.864, "b": 11.234, "c": 5.397}, "sites": [["Rb", "4c", 0, 0.2096, 0.25], ["Li", "8e", 0.3585, 0, 0], ["N", "4c", 0, 0.5962, 0.25], ["N", "8g", 0.2324, 0.9032, 0.25], ["H", "8g", 0.0896, 0.6541, 0.25], ["H", "8g", 0.1231, 0.9335, 0.25], ["H", "8g", 0.2182, 0.8126, 0.25]]}}, "values": {"formation_energy_eV_per_atom": -0.544, "energy_above_hull_meV_per_atom": 10, "cohesive_energy_eV_per_atom": 3.25, "band_gap_eV": 2.6, "gap_is_direct": true, "least_direct_gap_eV": 2.6, "density_g_per_cm3": 2.04, "volume_Å3_per_atom": 9.99, "magnetic_order": "none", "dimensions_of_bonding": 1, "is_polar": false, "nearest_neighbours_Å": {"N–H": 1.02, "Li–N": 2.03, "Rb–N": 3.06}, "neighbours": {"Rb": "8 N (2 at 3.06, 2 at 3.29 and 4 at 3.46 Å) [2 more N at 3.94 Å]", "Li": "4 N (2 at 2.03 and 2 at 2.09 Å) [LiN₄ tetrahedron, angles 102 to 116°]", "N1": "2 H at 1.02 Å (101° apart), 4 Li at 2.09 Å and 2 Rb at 3.29 Å", "N2": "2 H at 1.02 Å (102° apart), 2 Li at 2.03 Å (Li–N–Li 80°) and 3 Rb (1 at 3.06 and 2 at 3.46 Å)", "H1, H2 and H3": "1 N at 1.02 Å, facing 1 N at 2.82 to 2.91 Å (N–H···N 149 to 153°, beyond van der Waals contact)"}, "shortest_distances_of_other_pairs_Å": {"Li–Li": 2.48, "Rb–Li": 3.56}, "lowest_mixture_of_other_formulas": [{"formula": "RbLi(NH2)2", "space_group": "Pnma", "share_of_atoms": 0.667, "formation_energy_eV_per_atom": -0.538, "structure_is_from": "the Materials Project"}, {"formula": "LiNH2", "space_group": "I-4", "share_of_atoms": 0.333, "formation_energy_eV_per_atom": -0.587, "structure_is_from": "the Materials Project"}], "energy_above_that_mixture_meV_per_atom": 10}, "notes_on_the_results": {"notes": ["A learned potential took the relaxation's first steps, and DFT finished it. Its relaxation looked for no distortion of lower symmetry, except any that an order of spins or orbitals brings. A separate calculation of its harmonic phonons, in the same method, gave an imaginary mode. That may mean that the crystal would distort at 0 K. These values are for the structure as given.", "Through its 4 N, Li shares edges with 3 Li, and corners with 2 Li (Li–N–Li 118°). That count leaves out Rb.", "The strongest bonds, judged by their lengths, form chains, and the shortest contact between those is H–H at 1.84 Å. Between atoms other than H it is Rb–N at 3.46 Å.", "Another structure of this formula, one from the Materials Project in space group Cmc2_1, lies 5 meV per atom below the crystal, which counts as a tie, and its volume is about 4% smaller.", "No moments survive from a start with parallel spins.", "The band gap is direct, at Γ."]}, "run_times": {"relaxation_and_ground_state": ["r²SCAN+rVV10 single point (24 atoms, 48 k-points, spin-polarised): 7 s on 16 vCPUs (AMD EPYC).", "r²SCAN+rVV10 relaxation, 2 runs (24 atoms): 8 s (180 k-points, 2 steps) and 13 s (48 k-points, 10 steps) on 16 vCPUs (AMD EPYC).", "r²SCAN+rVV10 single point with band energies (24 atoms, 48 k-points, bands at 67 k-points): 7 s on 16 vCPUs (AMD EPYC).", "r²SCAN+rVV10 single point with band energies (24 atoms, 48 k-points, bands at 4 k-points): 10 s on 4 vCPUs (AMD EPYC).", "Together these used 10 vCPU-minutes."]}}